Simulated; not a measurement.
{"formula": "Sc2Rh4InAl", "space_group": "P4/mmm", "property": "surface energy and work function", "of": {"face": "(0 0 1)", "termination": "half a plane of ScIn, with 2 Rh at 1.65 Å beneath it as cut"}, "method": {"name": "r²SCAN on a slab", "program": "dft", "known_error": "In our r²SCAN tests, work functions were 0.2 eV too low on average and up to 0.7 (37 faces of 16 crystals), and five elements' mean surface energies within 21% of measurement; compounds' are untested."}, "notes": ["The surface stress is rough: in our test on one face of a metal, it went from 0.8 to 1.9 N/m with the mesh and the thickness.", "The cut leaves half of one plane on each side, and a face that ends in a whole plane can have very different values.", "The cut breaks 20.3 Rh–In (2.77 Å), 20.3 Sc–Rh (2.77 Å), 15.2 Sc–In (3.14 to 3.16 Å) and 5.1 Sc–Al (3.16 Å) bonds per nm², for the two new faces together.", "The slab is bare and stoichiometric. A learned potential (PET-OMat) chose its cut and starting positions, from which r²SCAN relaxed it. A reconstruction may have been missed, and no other thickness was tried."], "values": {"surface_energy_J_per_m2": 2.15, "work_function_eV": 3.55, "tensile_surface_stress_averaged_over_directions_N_per_m": 2.9, "outer_atoms_move_out_from_slab_middle_A": {"Sc": -0.3, "In": -0.02}}, "structure": {"cell": {"a": 4.437, "c": 6.322}, "sites": [["Sc", "1a", 0, 0, 0], ["Sc", "1d", 0.5, 0.5, 0.5], ["Rh", "4i", 0, 0.5, 0.2389], ["In", "1b", 0, 0, 0.5], ["Al", "1c", 0.5, 0.5, 0]], "relaxed_in": "r²SCAN", "starting_structure": "a calculated one from the Open Quantum Materials Database", "slab": {"atoms": 32, "thickness_A": 12.6, "surface_cell": {"a": 6.27, "b": 6.27, "gamma": 90.0}}}, "ground_state": {"method": "r²SCAN", "program": "dft", "energy_above_hull_meV_per_atom": 7, "magnetic_order": "none"}, "notes_on_the_results": {"notes": ["Another cut of this face gives 2.12 J/m², as the mean of its two sides."]}, "run_times": {"this_property": ["The learned potential PET-OMat, first guess at the structure, which DFT may not use (8 atoms): 7 s on 4 vCPUs (Intel Xeon).", "The learned potential PET-OMat, screening and relaxations of candidate slabs, 4 runs (at most 112 atoms): from 26 s (1 face) to 2.0 min (13 faces) on 16 vCPUs (AMD EPYC), summing to 3.5 min.", "r²SCAN relaxation in a fixed cell, 5 runs (cell with vacuum): from 18 s (16 atoms, 81 k-points, 4 steps) to 90 s (48 atoms, 25 k-points, 5 steps) on 16 vCPUs (Intel Xeon), summing to 4.2 min.", "r²SCAN single point, 6 runs: from 20 s (16 atoms, 891 k-points) to 59 s (48 atoms, 49 k-points, cell with vacuum) on 16 vCPUs, summing to 3.6 min.", "r²SCAN single point, 4 runs: from 19 s (8 atoms, 1,859 k-points) to 83 s (8 atoms, 1,638 k-points) on 4 vCPUs (Intel Xeon), summing to 3.4 min.", "Together these used 3.3 vCPU-hours.", "These runs were for 5 cuts of its faces together."]}}